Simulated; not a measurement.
{"formula": "Na4BeBr6", "space_group": "Cc", "property": "Bader charges", "method": {"name": "r²SCAN+rVV10, with Bader's analysis of the density", "program": "our DFT code", "known_error": "In our tests on over 100 crystals, our DFT code's and VASP's mean charges of an element differed by 0.01 e in the median, and by about 0.3 e at most, in perchlorates, where our DFT code's match a calculation with all the electrons."}, "notes": ["A Bader charge is not an oxidation state: in a salt it's usually smaller, and in an alloy it also counts how the atoms share the space.", "Our own script averages the atoms' charges, and gives any maximum of the density on a bond between two like atoms of a non-metal or metalloid to those atoms.", "The remaining notes are on the crystal's structure and ground state.", "The gap of a halide in r²SCAN+rVV10 is typically 25 to 35% too narrow, by our tests."], "structure": {"cell": {"a": 13.428, "b": 7.44, "c": 13.706, "beta": 111.08}, "sites": [["Na", "4a", 0, 0.1117, 0], ["Na", "4a", 0.1289, 0.3057, 0.3469], ["Na", "4a", 0.2921, 0.3318, 0.7016], ["Na", "4a", 0.3518, 0.1261, 0.0225], ["Be", "4a", 0.0593, 0.2383, 0.755], ["Br", "4a", 0.0836, 0.4747, 0.6662], ["Br", "4a", 0.1423, 0.2979, 0.9229], ["Br", "4a", 0.137, 0.0084, 0.7115], ["Br", "4a", 0.3153, 0.2409, 0.5147], ["Br", "4a", 0.389, 0.295, 0.2204], ["Br", "4a", 0.4508, 0.2779, 0.8964]], "relaxed_in": "r²SCAN+rVV10", "starting_structure": "a calculated one from the Alexandria database"}, "values": {"mean_charges_e": {"Na": 0.87, "Be": 1.69, "Br": -0.86}, "mean_basin_volumes_Å3": {"Na": 10.3, "Be": 2.1, "Br": 45.7}}, "ground_state": {"method": "r²SCAN+rVV10", "program": "our DFT code", "energy_above_hull_meV_per_atom": 54, "magnetic_order": "none"}, "run_times": {"this_property": ["Our DFT code, r²SCAN+rVV10 single point with Bader charges (22 atoms, 64 k-points): 18 s on 16 vCPUs (AMD EPYC)."]}}